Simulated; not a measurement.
{"formula": "TiS2", "space_group": "R-3m", "property": "band gap under pressure", "method": {"name": "r²SCAN+rVV10, from cells of slightly less and more volume with the shape and atoms relaxed, at 0 K", "program": "dft", "known_error": "In our tests of r²SCAN on nine mostly stiff crystals without moments, the gap's dE/d ln V was on average 1.0 eV from the measured one and its dE/dP 7 meV per GPa, though a soft crystal's error per GPa can be many times that."}, "notes": ["Its molecules, chains or layers are only weakly bound to one another, so the modulus, and any slope per GPa, is rough."], "caution": "Some of these results are doubtful; see the notes after them.", "structure": {"cell": {"a": 3.41, "c": 18.91}, "sites": [["Ti", "3a", 0, 0, 0], ["S", "6c", 0, 0, 0.4076]], "relaxed_in": "r²SCAN+rVV10", "starting_structure": "a calculated one from the Materials Project"}, "values": {"gap_slope_with_pressure_meV_per_GPa": -79.1, "gap_slope_with_log_volume_eV": 1.98, "least_direct_gap_slope_with_log_volume_eV": 0.53, "hydrostatic_bulk_modulus_GPa": 25.0}, "measured": ["Measured on TiS2 (P-3m1): bulk modulus 45.9 GPa (by x-ray diffraction under pressure).", "Measured on TiS2 (P-3m1): bulk modulus 45.9 GPa."], "ground_state": {"method": "r²SCAN+rVV10", "program": "dft", "energy_above_hull_meV_per_atom": 27, "band_gap_eV": 0.16, "magnetic_order": "none"}, "notes_on_the_results": {"notes": ["With 1% less and more volume (steps of 0.01 in ln V), and the shape and atoms relaxed, the pressure changes by +0.27 and −0.23 GPa, which is a bulk modulus of 25.0 GPa. Each 1% of volume changes a by 0.11% and c by 0.78%.", "The r²SCAN+rVV10 gap changes by −20 meV when squeezed and by +20 meV when stretched, so dE/d ln V is 1.98 eV and dE/dP is −79.1 meV per GPa.", "The least direct gap changes by −5 meV when squeezed and by +5 meV when stretched, so its dE/d ln V is 0.53 eV and its dE/dP is −21.1 meV per GPa.", "In this method a strain lowers the structure's energy, so it is mechanically unstable, and these results are for it with its symmetry kept.", "A slope of under 1 eV in the volume is within the method's error, so even its sign is unsure.", "The remaining notes are on the crystal's structure and ground state.", "The crystal's relaxation moved far from the starting structure.", "The crystal lies 27 meV per atom above another structure of this formula, one from the Materials Project in space group P-3m1.", "In r²SCAN+rVV10, a gap as narrow as this crystal's is often half the real one, or less."]}, "run_times": {"this_property": ["r²SCAN+rVV10 relaxation in a fixed cell, 5 runs (3 atoms, 722 k-points): from 5 s (1 step) to 9 s (3 steps) on 4 vCPUs (AMD EPYC), summing to 34 s.", "r²SCAN+rVV10 single point with band energies, 3 runs (3 atoms, 432 k-points, bands at 214 k-points): 3 s each on 4 vCPUs (AMD EPYC), summing to 9 s.", "Together these used 2.9 vCPU-minutes."]}}